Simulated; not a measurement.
{"formula": "Ag2MgSiTe4", "space_group": "I-42m", "property": "barrier to an ion's migration", "of": {"ion": "Ag", "charge": 1, "mechanism": "interstitial", "path": "the easiest"}, "method": {"name": "HSE06 in a supercell, on paths from nudged elastic bands in the learned potential PET-MAD", "program": "The DFT code, with UPET 0.3.1 and ASE 3.30 for the paths", "known_error": "In our tests on 21 barriers of charged defects in insulators, nearly all of them vacancies, HSE06 missed the measured one by 0.16 eV on average and was too low in 17, where r²SCAN missed by 0.13 eV."}, "notes": ["The barrier is the least energy, above the lowest form of one isolated interstitial, at which the hops that were found join into an endless path. The energy to make the interstitial, its binding to other defects, and zero-point motion are left out.", "The supercell has 64 atoms and repeats every 12.5 Å, with the crystal's lattice held. The interstitial is made by adding Ag⁺, against a uniform background charge, so no polaron goes with it. The lattice is r²SCAN+rVV10's, and HSE06's own could give another barrier. Nothing is added to HSE06 for the dispersion forces that the ground state's method has. The potential has no notion of charge, so its own energies may be those of another charge.", "The potential's own figures, the hops' lengths and the size corrections come from structures that the learned potential PET-MAD relaxed and DFT didn't. The potential was trained on r²SCAN, and has no notion of charge.", "Each energy has its own size correction, for the strain between the defect and its periodic copies, which the potential finds in a cell of 320 atoms.", "HSE06 samples the supercell's whole zone with a mesh of 4 k-points.", "The search follows a limited number of forms and hops, and can miss a lower path.", "Fixed settings of the search for hops, unless a run says otherwise: BFGS relaxes the defect's forms to 0.015 eV/Å or for 150 steps, whichever comes first. Each hop is first relaxed halfway along, in up to 5 of the roomiest ways past the atoms in between. Only hops that may bear on a barrier, and a few more, get a band, by one of those ways. Another way gets one only if its middle lies below that band's top, so a lower way can be missed. A band starts with 5 to 9 images between its ends, and has springs of 1 eV/Å² and the improved tangent. FIRE moves it to 0.3 eV/Å or for 25 steps, and then, with its top image climbing and looser limits for the others, to 0.04 eV/Å or for 80 steps. A band that passes a resting place is split there. A top image that hasn't settled is then moved on its own, by BFGS. A hop is given up if its ends relax to other places, if over 0.12 eV/Å is left on its top image, or if an atom jumps over 2.2 Å between images. In a larger cell BFGS relaxes each form and saddle to 0.01 eV/Å or for 110 steps, with a saddle kept from moving along its unstable mode, or along its band if none is found. It counts as lost there if its fastest atom's distance to one of its 4 nearest neighbours changes by over 0.3 Å. Any band still running 120 minutes into the search is stopped, and so is any relaxation at 180 minutes.", "Fixed settings of the denser bands in PET-MAD: up to 12 hops that still have no saddle, and may decide the easiest path or the barrier that was asked for, get such bands from two starts, and keep the lower. Those have 7 to 35 images between their ends, whatever number the run has set, and springs of 5 eV/Å². FIRE moves them whole for up to 250 steps, and only then do their top images climb, by BFGS. They are given up 220 minutes into the search, and in this potential the search's other two limits on time are 180 minutes longer than usual.", "Fixed settings of DFT's correction of a hop: it takes up to 10 quasi-Newton steps, which start from the potential's force constants and move no atom over 0.2 Å. They end once the next is predicted to change the energy by under 0.02 eV, or 0.06 after the last that is allowed, and that change is added. A saddle whose first forces reach 0.15 eV/Å (rms) is also tested by a step off it, if any step is left. HSE06 takes its own such steps after the semilocal functional's, from that one's geometry and force constants wherever it has settled the cell.", "The values leave out spin–orbit coupling.", "The remaining notes are on the crystal's structure and ground state.", "r²SCAN+rVV10 puts Cu's and Ag's filled d levels too high, so such a compound's gap is typically 0.6 to 1.1 eV too narrow, and can close.", "With spin–orbit coupling a gap in r²SCAN+rVV10 is usually too narrow, so it needn't be nearer the real one than the gap without."], "structure": {"cell": {"a": 6.27, "c": 12.535}, "sites": [["Ag", "4d", 0, 0.5, 0.25], ["Mg", "2a", 0, 0, 0], ["Si", "2b", 0, 0, 0.5], ["Te", "8i", 0.2297, 0.2297, 0.3799]], "relaxed_in": "r²SCAN+rVV10", "starting_structure": "a calculated one, made by putting other elements into a structure from the Materials Project or the Crystallography Open Database and relaxing it with the learned potential PET-OMat"}, "values": {"barrier_eV": 0.23, "path_crosses_the_crystal": "in the ab plane", "hops_calculated_in_DFT": [{"between": "form A and form B", "length_Å": 2.7, "saddle_above_the_lowest_form_eV": 0.23}], "energy_above_the_lowest_form_eV": {"form A": 0.0, "form B": 0.11}, "neighbours_of_the_moving_ion": {"at_the_limiting_saddle": "3 Te at 2.72 to 2.77 Å and 1 Mg at 2.76 Å", "nearest_other_atom_there": "Ag at 2.75 Å", "nearest_Te_there_had_they_not_moved": "2.55 to 2.66 Å"}, "size_correction_in_the_barrier_eV": 0.0, "by_the_learned_potential_alone": {"barrier_eV": 0.28, "energies_along_the_limiting_hop_without_size_correction_eV": [0.0, 0.08, 0.21, 0.28, 0.24, 0.15, 0.12], "limiting_hop_bows_by_Å": 0.0}}, "ground_state": {"method": "r²SCAN+rVV10", "program": "dft", "energy_above_hull_meV_per_atom": 30, "magnetic_order": "none"}, "notes_on_the_results": {"notes": ["As the potential relaxes it, without DFT, the interstitial can rest in several forms. Form A is at (0.00, 0.50, 0.50), with 4 Te at 2.84 Å, 2 Mg at 3.14 to 3.18 Å, 2 Si at 3.26 Å and 2 Ag at 2.99 Å. Form B, which is 0.12 eV higher, is at (0.23, 0.23, 0.13), with 1 Mg at 2.84 Å, 1 Si at 2.94 Å, 6 Te at 3.10 to 3.23 Å and 2 Ag at 2.77 Å. Form C, which is 0.24 eV higher, is at (0.50, 0.50, 0.26), with 4 Te at 2.87 to 2.91 Å, 1 Mg at 3.12 Å, 1 Si at 3.45 Å and 4 Ag at 3.01 Å. Form D, which is 0.31 eV higher, is a pair of Ag atoms 2.80 Å apart, in place of one on a site of Ag.", "For comparison, r²SCAN+rVV10 by the DFT code puts the limiting saddle 0.20 eV above the same form of the interstitial, with the same correction for the cell's size, where HSE06 has 0.23. r²SCAN+rVV10's forces were already small for the interstitial and the saddle, which it left as the potential had relaxed them.", "On the interstitial as the potential had relaxed it, HSE06 found forces of 0.14 eV/Å (rms), and took 1 step, which moved atoms by up to 0.03 Å. On the saddle as the potential had relaxed it, HSE06 found forces of 0.15 eV/Å (rms), and took 1 step, which moved atoms by up to 0.06 Å.", "Of 14 candidate hops, the potential has a finished band for 9. The search dropped 3 of the 14 beforehand, for lying over about 5 eV halfway or for sliding to another resting place. With no correction for the cell's size, it has the limiting hop's top at 0.28 eV. The lowest hops that this calculation left to the potential are one from form B to form D, in which 2 atoms move together, by 1.54 and 0.95 Å, with its top at 0.30 eV; one from form B to form B, in which 2 atoms move together, by 2.68 and 2.68 Å, at 0.33 eV; one from form B to form C, of 2.51 Å along ⟨221⟩, at 0.41 eV. Those with no finished band include one from form B to form C, of 2.89 Å along ⟨221⟩, whose roughly relaxed middle lies at 0.46 eV.", "HSE06's barrier was sought only for the easiest path. In the semilocal functional, the easiest path takes 0.20 eV, and joining hops into one network in all three directions takes 0.24 eV, by a calculation that rests partly on structures which only the potential relaxed.", "In the supercell the potential has 0.28 eV for the saddle that limits its own easiest path, and on the same structures, with no atom moved, a second potential, PET-OMat, has 0.23 eV."]}, "run_times": {"this_property": ["HSE06 single point (8 atoms, 32 k-points): 12 s on 16 vCPUs (AMD EPYC).", "HSE06 single point, 6 runs (65 atoms, 4 k-points, charged cell): 70 s to 2.1 min each on 32 vCPUs (AMD EPYC), summing to 10 min.", "r²SCAN+rVV10 single point (8 atoms, 32 k-points): 9 s on 4 vCPUs (AMD EPYC).", "r²SCAN+rVV10 single point, 3 runs (65 atoms, 4 k-points, charged cell): 19 to 26 s each on 16 vCPUs (AMD EPYC), summing to 67 s.", "The learned potential PET-MAD, relaxations and nudged elastic bands for an interstitial's hops, then single points of the smaller cell in PET-OMat (65 atoms, at least 9 paths, minima and saddles relaxed again with 321 atoms): 8.7 min on 16 vCPUs (AMD EPYC).", "The learned potential PET-MAD, finite-difference Hessian to precondition DFT's steps, 3 runs (65 atoms): 35 to 37 s each on 4 vCPUs (Intel Xeon), summing to 1.8 min.", "Together these used 8.2 vCPU-hours."]}}